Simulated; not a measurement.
{"material": "amorphous Zr₅₃Cu₂₀Ni₁₆Ta₁₁", "nominal_atomic_percent": {"Cu": 20.0, "Ni": 16.0, "Ta": 11.0, "Zr": 53.0}, "how_its_cells_were_made": "The learned potential PET-MAD-S 1.6 cooled 6 melts of about 100 atoms (starting temperature 1900 to 2200 K) at 15 to 17 K/ps, with its pressure corrected to DFT's, to 45% of their starting temperature, and then to 300 K in a few ps. VASP, in r²SCAN at one k-point, without spin, then relaxed each glass's atoms and volume at 0 K. So fast a quench leaves more disorder than a real glass has, and the composition may really crystallise or unmix.", "cell": "Number 5 of 6. One cell's values scatter about the glass's.", "atoms_in_the_cell": {"Cu": 19, "Ni": 16, "Ta": 11, "Zr": 52}, "structure": {"method": "A learned potential's quench, relaxed in r²SCAN by VASP.", "cubic_cell_side_angstrom": 12.169, "positions_angstrom": {"Cu": [[11.22, 6.87, 8.76], [3.0, 0.64, 5.29], [4.46, 3.73, 1.81], [12.01, 10.99, 0.56], [3.41, 8.76, 3.27], [6.35, 5.1, 9.51], [5.09, 9.49, 4.77], [9.67, 3.43, 10.61], [2.55, 7.16, 7.17], [9.05, 3.28, 6.95], [5.14, 10.33, 2.24], [1.71, 7.63, 4.39], [0.78, 0.2, 4.85], [5.72, 7.84, 3.11], [4.79, 3.41, 9.05], [6.42, 5.4, 3.96], [0.18, 9.79, 4.2], [3.66, 10.77, 9.02], [9.47, 0.91, 10.44]], "Ni": [[10.32, 4.59, 8.41], [9.72, 12.12, 0.55], [1.24, 7.08, 9.52], [4.88, 6.3, 7.83], [4.65, 11.31, 6.49], [3.47, 8.4, 10.14], [8.8, 11.82, 4.39], [7.0, 7.85, 5.58], [11.2, 4.12, 5.92], [0.92, 1.3, 10.57], [11.13, 6.95, 1.12], [7.39, 9.66, 3.56], [7.81, 4.75, 11.53], [4.2, 5.54, 12.16], [7.08, 6.75, 7.81], [1.77, 0.69, 0.64]], "Ta": [[7.73, 8.97, 8.41], [3.33, 4.43, 6.96], [0.35, 4.93, 1.51], [7.02, 8.93, 1.01], [10.34, 9.21, 8.26], [8.9, 7.35, 0.04], [9.38, 1.93, 2.78], [1.43, 2.53, 6.15], [11.8, 11.01, 6.81], [8.29, 2.13, 0.26], [6.77, 0.56, 11.19]], "Zr": [[10.47, 1.33, 5.61], [3.08, 5.86, 2.4], [6.16, 7.58, 10.6], [7.13, 10.52, 6.0], [11.18, 6.69, 3.74], [4.72, 0.88, 1.18], [11.81, 2.92, 3.44], [0.94, 8.57, 1.97], [0.6, 5.07, 7.69], [2.06, 10.35, 11.5], [4.1, 8.25, 0.74], [9.96, 9.5, 1.74], [7.61, 2.51, 9.04], [11.26, 11.97, 2.92], [1.83, 0.21, 7.96], [7.33, 1.55, 5.69], [9.13, 11.89, 7.98], [1.46, 5.03, 4.74], [11.56, 8.42, 11.12], [11.26, 2.21, 8.61], [9.36, 6.49, 6.49], [6.75, 2.86, 2.73], [4.89, 8.82, 7.64], [6.42, 4.44, 6.69], [2.5, 10.11, 5.68], [5.24, 10.43, 11.32], [11.77, 4.88, 10.85], [8.67, 10.23, 10.98], [8.85, 6.15, 9.63], [2.41, 11.24, 2.5], [4.54, 1.63, 7.22], [8.37, 7.21, 3.17], [5.62, 3.38, 11.55], [11.5, 1.95, 0.33], [2.34, 3.43, 0.04], [1.8, 6.73, 11.98], [2.07, 2.92, 9.11], [4.31, 3.47, 4.64], [7.62, 11.79, 2.0], [9.82, 9.45, 5.12], [11.62, 11.41, 10.04], [6.26, 11.52, 8.69], [3.41, 5.77, 9.69], [2.41, 2.09, 2.96], [4.38, 6.73, 5.2], [9.6, 4.57, 1.28], [0.02, 7.98, 6.38], [3.75, 0.91, 10.57], [5.17, 0.12, 4.08], [6.43, 5.93, 1.2], [1.37, 9.39, 8.58], [8.95, 4.25, 4.46]]}}, "density": {"method": "The volume that VASP's r²SCAN gave after the learned potential's quench.", "known_error": "Against 31 measured amorphous metals it was 3% high on average, and its root-mean-square error in a change was 9%.", "g_per_cm3": 8.18}, "resistivity": {"method": "Calculated by the Kubo–Greenwood formula, in r²SCAN without spin, by our plane-wave PAW DFT code, at 500 eV on a shifted 3×3×3 mesh. The formula's delta function is broadened to a half-width of 0.1 eV at 1/e of its height. The conductivity is averaged over the axes. The structure is VASP's relaxed one, with no thermal motion, so the temperature enters only by the Fermi function. Spin–orbit coupling, localisation beyond the cell, and a real sample's impurities, voids and surfaces are left out.", "known_error": "It narrowly missed our bar on 93 measured amorphous metals with under 40% of Mn, Fe and Co. It was about 10% low on average, and the root-mean-square error of the logarithm was 26% (32% among films), against 53% for one constant. By a split made afterwards, the 71 that are based on transition metals give 21% against 28%, with 83% of clearly different pairs in the right order, where our bar is 85%. All ten that measure over 300 µΩ cm came out at 0.4 to 0.7 of that. Only one of the 93 held nitrogen, and none was a boride or phosphide of an early transition metal.", "at_300_k_microohm_cm": 163.0, "at_other_broadenings_microohm_cm": {"0.05 eV": 167.0, "0.2 eV": 161.0, "0.4 eV": 159.0}, "notes_on_the_results": {"cautions": ["Among the checked alloys that were calculated at 100 to 200 µΩ cm, one constant did as well as this method (22%), so a small difference from another such alloy may not be real."]}}, "density_of_states": {"method": "Our sums over the same levels, in r²SCAN without spin, by our plane-wave PAW DFT code, each broadened by exp(−x²/s²) with s = 0.15 eV, and counting both spins.", "known_error": "It wasn't checked against measurements. A measured Sommerfeld coefficient is larger than the bare one, by the electrons' coupling to vibrations and spins.", "at_the_fermi_level_per_ev_and_atom": 0.88}, "run_times": ["r²SCAN ground state and Kubo–Greenwood sums in our DFT code (98 atoms): 404 s on 16 vCPUs (AMD EPYC)."]}